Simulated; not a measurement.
{"formula": "Be3Mn4Si3O12S", "space_group": "P-43n", "property": "the elastic constants, and the bulk, shear and Young's moduli", "method": {"name": "small strains, starting from the crystal as relaxed in AM05", "program": "VASP 6.6.1", "run_in": "AM05", "as_run": ["VASP strained the relaxed crystal, in AM05."], "in_general": "The cell is strained slightly along each independent direction, its atoms are relaxed, and the elastic constants are read from the stresses, in the ground state's own method and magnetic order. The moduli are Hill's means for a dense polycrystal at 0 K. They say how a perfect crystal gives at first, and nothing of when it yields or breaks. Our DFT code, VASP or ABINIT gives the forces and stresses, and our own scripts fit the constants to them. Outside our DFT code they also relax the atoms, and they correct VASP's stress for its cutoff."}, "notes": ["VASP strained the relaxed crystal, in AM05."], "structure": {"cell": {"a": 8.244}, "sites": [["Be", "6c", 0.25, 0.5, 0], ["Mn", "8e", 0.1663, 0.1663, 0.1663], ["Si", "6d", 0.25, 0, 0.5], ["O", "24i", 0.0886, 0.3604, 0.6395], ["S", "2a", 0, 0, 0]], "relaxed_in": "AM05", "starting_structure": "a calculated one from the Materials Project"}, "values": {"bulk_modulus_in_GPa": 114, "shear_modulus_in_GPa": 44, "Young's_modulus_in_GPa": 117}, "notes_on_the_results": {"notes": ["Elastic constants in GPa (atoms relaxed under strains of about 1%, averaged over magnetic domains): C₁₁ = 160, C₁₂ = 91.1, C₄₄ = 52.0.", "A polycrystal, by Hill's mean: bulk modulus 114 GPa, shear modulus 44.1 GPa, Young's modulus 117 GPa, Poisson's ratio 0.33."]}, "run_times": {"this_calculation": ["The learned potential PET-OMat, finite-difference Hessian to precondition DFT's relaxation, 5 runs (46 atoms): 15 to 23 s each on 4 vCPUs (AMD EPYC), summing to 91 s.", "VASP, AM05 relaxation in a fixed cell for the elastic constants, 5 runs (46 atoms, 36 k-points, spin-polarised): from 13 min (2 steps) to 36 min (4 steps) on 32 vCPUs, summing to 2.1 h.", "Together these used 68 vCPU-hours."]}}